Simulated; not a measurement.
{"formula": "NaBH4", "space_group": "P4_2/nmc", "property": "the elastic constants, and the bulk, shear and Young's moduli, in HSE06+D3", "method": {"name": "small strains in HSE06, starting from the crystal as relaxed in HSE06+D3", "program": "dft", "run_in": "HSE06+D3", "as_run": ["The DFT code strained the relaxed crystal in HSE06+D3. Its stresses are corrected for a coarse k-mesh by runs of r²SCAN+rVV10."], "by_quantity": ["elastic constant C₁₁, elastic constant C₁₂, elastic constant C₁₃, elastic constant C₃₃, elastic constant C₄₄, elastic constant C₆₆: HSE06+D3; in the model cell's axes, which needn't be the real crystal's"], "in_general": "The crystal is relaxed in HSE06, with D3 dispersion if its ground state is in HSE06+D3 or has layers, chains or molecules, and strained slightly along each independent direction, in its magnetic order. Each cell's atoms are relaxed on a coarse k-mesh, and r²SCAN's change of stress on a fine one corrects for that, except in magnetic, correlated or nearly gapless insulators. The moduli are Hill's means at 0 K. The DFT code relaxes the crystal and each strained cell's atoms, and gives the stresses. Our own scripts combine them and fit the constants.", "caveats": ["At room temperature it is cubic, with its BH₄ ions oriented at random. This is the ordered tetragonal form that it takes when cold."]}, "notes": ["The DFT code strained the relaxed crystal in HSE06+D3. Its stresses are corrected for a coarse k-mesh by runs of r²SCAN+rVV10."], "structure": {"origin_choice": 2, "cell": {"a": 4.212, "c": 5.717}, "sites": [["Na", "2a", 0.75, 0.25, 0.75], ["B", "2b", 0.75, 0.25, 0.25], ["H", "8g", 0.25, 0.5135, 0.6281]], "relaxed_in": "HSE06+D3", "starting_structure": "a calculated one from the Materials Project"}, "values": {"bulk_modulus_in_HSE06+D3_in_GPa": 25, "shear_modulus_in_HSE06+D3_in_GPa": 14, "Young's_modulus_in_HSE06+D3_in_GPa": 35}, "notes_on_the_results": {"notes": ["Elastic constants in GPa (atoms relaxed under strains of about 1%, x along a and y in the plane of a and b): C₁₁ = 50.5, C₁₂ = 9.4, C₁₃ = 11.8, C₃₃ = 54.6, C₄₄ = 10.2, C₆₆ = 11.6.", "A polycrystal, by Hill's mean: bulk modulus 24.6 GPa, shear modulus 13.9 GPa, Young's modulus 35.0 GPa, Poisson's ratio 0.26.", "Held at HSE06+D3's lattice and not its own, and with its atoms relaxed, r²SCAN+rVV10 gives a bulk modulus of 27.6 GPa and a shear modulus of 14.8 GPa."]}, "run_times": {"this_calculation": ["r²SCAN+rVV10 relaxation in a fixed cell for the elastic constants, 5 runs (12 atoms, 245 k-points): from 7 s (3 steps) to 12 s (5 steps) on 16 vCPUs (Intel Xeon), summing to 49 s.", "HSE06+D3 relaxation in a fixed cell for the elastic constants, 4 runs (12 atoms, 32 k-points, 1 step): 4 to 8 s each on 16 vCPUs, summing to 24 s.", "r²SCAN+rVV10 single point for the elastic constants, 8 runs (12 atoms): from 5 s (32 k-points) to 10 s (245 k-points) on 4 vCPUs (AMD EPYC), summing to 60 s.", "Together these used 23 vCPU-minutes."]}}